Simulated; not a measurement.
{"formula": "La4AsS2", "space_group": "Cmcm", "property": "magnetic ground state among collinear orders", "method": {"name": "r²SCAN+rVV10", "program": "dft", "known_error": "On metals with no moment on V to Ni or in an f shell in our tests, it told rightly whether a magnet has a net moment or is an antiferromagnet in 4 of 7, gave moments to 7 of 18 that have no magnetic order, and made weak magnets' moments several times too large. Its competing phases and elements may have used any of our builds. Put on one zero, their energies agreed within 0.13 meV per atom in nine of ten, but about one magnetic run in fifty ended in another state."}, "notes": ["The moments are spins alone, and a site's is that within a sphere whose radius is about 0.4 of its atom's shortest bond.", "A label such as La1 counts that element's sites, in the structure's order."], "caution": "Some of these results are doubtful; see the notes after them.", "values": {"magnetic_order": "antiferromagnetic", "kind_of_order_is_decided_in_this_method": true, "net_moment_μB_per_formula_unit": 0.0, "site_moments_μB": {"La1": [0.03, -0.03], "La2": [0.07, -0.07], "La3": [0.07, -0.07], "As": [0.01, -0.01]}, "list_of_orders": [{"order": "spins opposed in none of the La3–La3 pairs at 4.05 Å, all of the La2–La3 pairs at 4.21 Å, none at 5.66 Å and all of the La3–La3 pairs at 7.06 Å", "energy_meV_per_magnetic_atom": -3.4}, {"order": "the ground state's order (spins opposed in all of the La3–La3 pairs at 4.05 Å, all of the La2–La3 pairs at 4.21 Å, all at 5.66 Å and none of the La3–La3 pairs at 7.06 Å)", "energy_meV_per_magnetic_atom": -3.3}, {"order": "spins opposed in half of the La3–La3 pairs at 4.05 Å, all of the La2–La3 pairs at 4.21 Å, half at 5.66 Å and half of the La3–La3 pairs at 7.06 Å", "energy_meV_per_magnetic_atom": -2.2}, {"order": "parallel spins", "energy_meV_per_magnetic_atom": 0}]}, "structure": {"cell": {"a": 4.152, "b": 13.719, "c": 13.781}, "sites": [["La", "4a", 0, 0, 0], ["La", "4c", 0, 0.446, 0.25], ["La", "8f", 0, 0.2747, 0.6236], ["As", "4c", 0, 0.1045, 0.25], ["S", "8f", 0, 0.363, 0.0617]], "relaxed_in": "r²SCAN+rVV10", "starting_structure": "a calculated one from the Alexandria database"}, "ground_state": {"method": "r²SCAN+rVV10", "program": "dft", "energy_above_hull_meV_per_atom": 88}, "notes_on_the_results": {"notes": ["By their coarse meshes of k-points, the list's energies can be several meV off.", "Spins are parallel out to 3.48 Å, and opposed in all of the La3–La3 pairs at 4.05 Å and in none of the La2–La3 pairs at 4.06 Å. The pairs that S bridges at over 140° are La–S–La at 5.66 Å (178°), all opposed. Each spin is spread over several atoms or lies between them. The spin density's absolute value adds up to 1.01 μB per formula unit, and the moments within atomic spheres, without their signs, to 0.25. The state that counts as parallel spins has a net moment of 0.71 μB per formula unit. DFT often gives a metal weak moments that the real one lacks, so this one's may not be real.", "This is the lowest state found from 18 collinear starts. The list's distances and energies, per magnetic atom, are from rougher runs with fewer k-points, on the structure relaxed from parallel spins. With the full k-points, and relaxed only where that promised a gain, this state lies 4.0 meV per magnetic atom below parallel spins. Relaxing this order promised next to no gain, so its structure is the one to which the parallel start relaxed. Most of the moment lies outside the spheres of the atoms that count as magnetic, so these energies aren't couplings between those atoms' spins. The list leaves out the starts that lost their opposed spins, or that were compared only on other k-points, and some higher states. With the full k-points, the start that is lowest in the list ends 0.8 meV per magnetic atom above this order, before either is relaxed. The atoms that count as magnetic here are 3/4 of the La."]}}